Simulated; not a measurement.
{"formula": "PdS", "space_group": "P4_2/mmc", "property": "band gap", "method": {"name": "HSE06, without phonons or spin–orbit coupling, but for the values that name the coupling", "program": "dft", "known_error": "In our tests on nine compounds of Pd, Pt or Ir without moments, none an oxide, fluoride or chloride, HSE06 missed the measured gap by 0.3 eV on average, either way."}, "notes": ["The change that spin–orbit coupling makes to the gap is from HSE06 made self-consistent with it."], "caution": "The crystal's structure or ground state is in some doubt; see the notes after the results.", "values": {"band_gap_eV": 0.98, "gap_type": "indirect", "valence_top_at": "X", "conduction_bottom_at": "M", "least_direct_gap_eV": 1.05, "least_direct_gap_at": "M", "band_gap_with_spin_orbit_eV": 0.99, "gap_type_with_spin_orbit": "direct", "valence_top_with_spin_orbit_at": "M", "least_direct_gap_with_spin_orbit_eV": 0.99}, "measured": ["Measured on PdS (P42/m): band gap 1.6 eV.", "Measured on PdS (P42/m): band gap 1.6 eV (approximate, n-type).", "Measured on PdS (P42/m): optical gap 1.6 eV (at an unstated temperature)."], "structure": {"cell": {"a": 3.498, "c": 6.164}, "sites": [["Pd", "2c", 0, 0.5, 0], ["S", "2e", 0, 0, 0.25]], "relaxed_in": "r²SCAN", "starting_structure": "a calculated one from the Alexandria database"}, "ground_state": {"method": "r²SCAN", "program": "dft", "energy_above_hull_meV_per_atom": 8, "band_gap_eV": 0.0, "magnetic_order": "none"}, "notes_on_the_results": {"notes": ["The structure was relaxed as a metal's, since r²SCAN leaves it no gap.", "The remaining notes are on the crystal's structure and ground state.", "The crystal lies 8 meV per atom above another structure of this formula, a measured one (COD 9013399) in space group P4_2/m.", "The ground state's bands, in r²SCAN, touch or overlap only slightly, and that functional can close a real gap."]}, "run_times": {"this_property": ["HSE06 single point with band energies (4 atoms, 216 k-points, bands at 6 k-points): 11 s on 16 vCPUs (AMD EPYC).", "HSE06 single point (4 atoms, 216 k-points): 12 s on 16 vCPUs (AMD EPYC).", "r²SCAN+SOC single point with band energies (4 atoms, 384 k-points, with a search for the band edges over many further k-points): 7 s on 16 vCPUs (AMD EPYC).", "HSE06+SOC single point with band energies, 2 runs (4 atoms, 216 k-points): 69 s (bands at 3 k-points) and 2.1 min (bands at 2 k-points) on 16 vCPUs (AMD EPYC).", "Together these used 60 vCPU-minutes."]}}